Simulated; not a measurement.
{"formula": "Hf2ZnGa3", "space_group": "Cmmm", "property": "optical response and colour of a metal", "method": {"name": "r²SCAN", "program": "dft", "known_error": "In our tests on 21 metals, its reflectance near 633 nm missed the measured one by 4 percentage points in the median, but by 19 to 28 in copper, TiN and AuAl₂, and in an earlier test by 38 in VN."}, "notes": ["The spectrum is that of independent particles, without local fields or spin–orbit coupling. The free electrons' damping isn't calculated, but taken as 0.1 eV. The transitions between bands are smeared by 0.1 eV, and their lifetimes, which would smooth peaks and dips, are left out.", "A reflectance is a flat surface's at normal incidence, and the colour is that of its mirror reflection in daylight. They and ε are means over polarisations. The film is free-standing and has that mean ε, and the sunlight is AM1.5G. The sphere is far smaller than the wavelength, and a value for a range is a mean over photon energy.", "The lowest plasmon is taken as the first energy at which ε₁ rises through zero with an ε₂ under 2, or under 5 if that zero is sharp. The strongest peak of energy loss can lie far higher. Over 8 eV ε₁ often grazes zero, so the plasmon can be many eV wide, and another zero could have counted. Its energy hasn't been tested against measurement."], "values": {"unscreened_plasma_energy_of_free_electrons_eV": 5.08, "least_unscreened_plasma_energy_over_polarisations_eV": 4.31, "polarisation_of_plasmon_and_onset": "along a", "lowest_plasmon_eV": 15.03, "interband_onset_eV": null, "reflectance_percent": {"450 nm": 52, "550 nm": 51, "633 nm": 52, "650 nm": 52}, "permittivity_at_633_nm": {"ε1": 5.9, "ε2": 21}, "interband_ε2": {"0.5 eV": 28, "0.75 eV": 20, "1 eV": 22, "1.25 eV": 22, "1.5 eV": 22, "2 eV": 21, "3 eV": 20, "5 eV": 9.8}, "colour_CIELAB": {"L*": 77, "a*": 0, "b*": -1, "C*": 1}, "sunlight_absorbed_by_an_opaque_piece_percent": 44, "daylight_through_a_10_nm_film_percent": 20, "width_of_hyperbolic_range_eV": 0.0, "absorption_of_a_small_sphere_in_water_um2_per_um3": {"400 to 700 nm": 11, "700 to 1350 nm": 5.4}, "mean_interband_ε2_from_800_to_2500_nm": 22}, "structure": {"cell": {"a": 3.918, "b": 12.67, "c": 4.108}, "sites": [["Hf", "4i", 0, 0.3452, 0], ["Zn", "2c", 0.5, 0, 0.5], ["Ga", "2a", 0, 0, 0], ["Ga", "4j", 0, 0.1742, 0.5]], "relaxed_in": "r²SCAN", "starting_structure": "a calculated one from the Alexandria database"}, "ground_state": {"method": "r²SCAN", "program": "dft", "energy_above_hull_meV_per_atom": 31, "magnetic_order": "none"}, "notes_on_the_results": {"notes": ["The free electrons' plasma energy is 5.08 eV (5.8 along a, 5.0 along b and 4.3 along c). The plasmon is given for light polarised along a, where the crystal conducts best. That polarisation's ε₁ first rises through zero at 1.60 eV, but with an ε₂ of 20 that is too damped to count as a plasmon. The lowest zero that is sharp, or has little loss, is the plasmon at 15.03 eV.", "For light polarised along a, the ε₂ of the transitions between bands is already over 1 at 0.3 eV, the lowest energy that is looked at, so no onset is given. A clear window, in which it stays under 1 just above the plasmon, is looked for only where the plasmon lies under 5 eV.", "The absorption of a small sphere of it in water has no strong, clear peak between 0.5 and 5 eV, but rises to 55 μm² per μm³ by 5 eV. The sphere's plasmon needs ε₁ near −3.5 and a small ε₂.", "From 2.78 eV to 3.58 eV, ε₁ is negative for one polarisation and positive for another, and that is the widest of several such stretches. But to count as hyperbolic it has to be larger in size than ε₂ in both, and no such range is 0.05 eV wide. Within that stretch it comes nearest at 3.23 eV, where ε is 2.9 + 17i along a, −3.6 + 21i along b and 0.47 + 20i along c."]}, "run_times": {"this_property": ["r²SCAN single point with independent-particle optics (6 atoms, 576 k-points, 94 bands, k·p interpolation between the k-points): 75 s on 4 vCPUs (AMD EPYC)."]}}